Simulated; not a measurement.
{"formula": "Lu6FeSb2", "space_group": "P-62m", "property": "surface energy and work function", "of": {"face": "(0 0 0 1)", "terminations": ["Lu3Sb2, with Lu3Fe at 2.04 Å beneath it as cut", "Lu3Fe, with Lu3Sb2 at 2.05 Å beneath it as cut"]}, "method": {"name": "r²SCAN on a slab", "program": "dft", "known_error": "In our r²SCAN tests on four faces of Fe and Ni, work functions were 0.25 to 1.0 eV too low, and Fe's mean surface energy matched measurement; other magnets' are untested."}, "notes": ["The surface stress is rough: in our test on one face of a metal, it went from 0.8 to 1.9 N/m with the mesh and the thickness.", "The moments are sizes, for each element's outermost atoms, however deep those lie. Each is within a sphere whose radius is about 0.4 of its atom's shortest bond, so a change in that bond at the face changes the value by that alone.", "The cut breaks 16.3 Lu–Lu (3.42 to 3.59 Å), 10.9 Lu–Sb (3.20 Å) and 5.4 Lu–Fe (2.79 Å) bonds per nm², for the two new faces together.", "The slab's two sides differ, so its energy and stress are their means, and any pair of numbers is in the order of the terminations.", "The slab is bare and stoichiometric. A learned potential (PET-OMat) chose its cut and starting positions, from which r²SCAN relaxed it, with its middle held. A reconstruction may have been missed, and no other thickness was tried.", "The values leave out spin–orbit coupling.", "The remaining notes are on the crystal's structure and ground state.", "r²SCAN can give a metal moments that are too large, or that the real one lacks, and can choose the wrong order."], "caution": "Some of these results are doubtful; see the notes after them.", "values": {"mean_surface_energy_J_per_m2": 1.26, "work_function_eV": [3.33, 3.06], "mean_tensile_surface_stress_averaged_over_directions_N_per_m": 1.0, "outer_atoms_move_out_from_slab_middle_A": [{"Lu": -0.05, "Sb": -0.03}, {"Lu": 0.18, "Fe": -0.58}], "moment_within_spheres_of_topmost_atoms_μB": [{"Fe": 2.46}, {"Fe": 0.1}], "their_moment_within_spheres_in_the_crystal_μB": [{"Fe": 2.41}, {"Fe": 2.41}]}, "structure": {"cell": {"a": 7.979, "c": 4.09}, "sites": [["Lu", "3f", 0.3934, 0, 0], ["Lu", "3g", 0.7625, 0, 0.5], ["Fe", "1a", 0, 0, 0], ["Sb", "2d", "1/3", "2/3", 0.5]], "relaxed_in": "r²SCAN", "starting_structure": "a measured one from the Crystallography Open Database", "slab": {"atoms": 27, "thickness_A": 12.3, "surface_cell": {"a": 7.98, "b": 7.98, "gamma": 120.0}}}, "ground_state": {"method": "r²SCAN", "program": "dft", "energy_above_hull_meV_per_atom": 0, "magnetic_order": "ferromagnetic"}, "notes_on_the_results": {"notes": ["The slab was started in the crystal's magnetic order, and no other was tried at the face. Some Fe atoms near a face lost over 1.5 μB. That may be real, but the run may also have settled in a higher state, which would make its values false."]}, "run_times": {"this_property": ["The learned potential PET-OMat, first guess at the structure, which DFT may not use (9 atoms): 10 s on 4 vCPUs (AMD EPYC).", "The learned potential PET-OMat, screening and relaxations of candidate slabs, 3 runs (at most 96 atoms): from 34 s (1 face) to 2.5 min (10 faces) on 16 vCPUs (Intel Xeon), summing to 3.9 min.", "r²SCAN relaxation in a fixed cell, 3 runs (spin-polarised, cell with vacuum): from 2.1 min (18 atoms, 45 k-points, 5 steps) to 7.0 min (27 atoms, 27 k-points, 5 steps) on 16 vCPUs (Intel Xeon), summing to 14 min.", "r²SCAN single point, 6 runs (spin-polarised): from 46 s (9 atoms, 784 k-points) to 10 min (27 atoms, 56 k-points, cell with vacuum) on 16 vCPUs (Intel Xeon), summing to 23 min.", "Together these used 11 vCPU-hours.", "These runs were for 3 cuts of its faces together."]}}